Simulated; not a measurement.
{"formula": "ScSnTe3", "space_group": "P2_1/m", "property": "relaxed structure and formation energy", "method": {"name": "r²SCAN+rVV10", "program": "dft"}, "notes": ["A learned potential took the relaxation's first steps, and DFT finished it. No distortion of lower symmetry was looked for, except any that an order of spins or orbitals brings, so the crystal may be unstable against one.", "The values with spin–orbit coupling rest on a further run, with no atom moved. All the others leave it out.", "The hull is built from a list of measured and predicted phases of these elements, in the same method. Most of those were relaxed by a learned potential and then loosely by DFT, which in a few left the potential's cell as it was.", "In our tests the cohesive energies of 22 transition metals missed by 0.4 eV per atom on average, and a compound carries its elements' errors in proportion.", "The states at the Fermi level are averaged over about 0.1 eV.", "A label such as Te1 counts that element's sites, in the structure's order.", "The formation energy is relative to hcp Sc (ferromagnetic in r²SCAN+rVV10, unlike the real metal; the moments lower that metal by about 40 meV per Sc atom), grey Sn and trigonal Te.", "Our list of phases has no other structure of this formula, so none was compared."], "structure": {"cell": {"a": 7.275, "b": 4.24, "c": 10.351, "beta": 99.77}, "sites": [["Sc", "2e", 0.1247, 0.25, 0.1431], ["Sn", "2e", 0.2839, 0.25, 0.5282], ["Te", "2e", 0.513, 0.25, 0.3054], ["Te", "2e", 0.7521, 0.25, 0.0079], ["Te", "2e", 0.9526, 0.25, 0.6655]], "relaxed_in": "r²SCAN+rVV10", "before_relaxation": {"source": "a calculated one from the Alexandria database", "space_group": "P2_1/m", "cell": {"a": 7.465, "b": 4.29, "c": 10.214, "beta": 98.82}, "sites": [["Sc", "2e", 0.1281, 0.25, 0.1414], ["Sn", "2e", 0.2861, 0.25, 0.5328], ["Te", "2e", 0.5064, 0.25, 0.2992], ["Te", "2e", 0.7585, 0.25, 0.0175], ["Te", "2e", 0.9445, 0.25, 0.6669]]}}, "values": {"formation_energy_eV_per_atom": -0.762, "energy_above_hull_meV_per_atom": 76, "cohesive_energy_eV_per_atom": 3.8, "band_gap_eV": 0.0, "states_at_fermi_level_per_eV_per_atom": 0.55, "unenhanced_sommerfeld_coefficient_mJ_per_K2_per_mol_of_atoms": 1.3, "density_g_per_cm3": 5.77, "volume_Å3_per_atom": 31.47, "magnetic_order": "none", "formation_energy_with_spin_orbit_eV_per_atom": -0.756, "band_gap_with_spin_orbit_eV": 0.0, "states_at_fermi_level_with_spin_orbit_per_eV_per_atom": 0.61, "dimensions_of_bonding": 3, "is_polar": false, "nearest_neighbours_Å": {"Sc–Te": 2.83, "Sn–Te": 2.96}, "neighbours": {"Sc": "6 Te at 2.83 to 3.03 Å [ScTe₆ octahedron, angles 84 to 95°]", "Sn": "6 Te at 2.96 to 3.21 Å [SnTe₆ octahedron, angles 80 to 99°]", "Te1": "3 Sn (2 at 2.96 and 1 at 3.07 Å) and 1 Sc at 3.03 Å", "Te2": "3 Sc (1 at 2.83 and 2 at 2.87 Å)", "Te3": "3 Sn (1 at 3.00 and 2 at 3.21 Å) and 2 Sc at 3.02 Å"}, "shortest_distances_of_other_pairs_Å": {"Sc–Sc": 3.84, "Sn–Sn": 3.92, "Sc–Sn": 3.96}, "lowest_mixture_of_other_formulas": [{"formula": "Sc2Te3", "space_group": "Fddd", "share_of_atoms": 0.5, "formation_energy_eV_per_atom": -1.442, "structure_is_from": "the Materials Project"}, {"formula": "Sn3Te4", "space_group": "R-3m", "share_of_atoms": 0.467, "formation_energy_eV_per_atom": -0.252, "structure_is_from": "Alexandria"}, {"formula": "Te", "share_of_atoms": 0.033}], "energy_above_that_mixture_meV_per_atom": 76}, "notes_on_the_results": {"notes": ["Through its 6 Te, Sc shares a face with 1 Sn, edges with 4 Sc, and corners with 6 Sn. Through its 6 Te, Sn shares a face with 1 Sc, edges with 6 Sn, and corners with 6 Sc.", "No lower state came from starting with parallel spins."], "on_the_method": {"known_error": "On compounds with a large volume per atom in our tests, it missed measured formation enthalpies by 0.06 eV per atom and volumes by 1.7% on average. Its competing phases and elements may have used any of our builds. Put on one zero, their energies agreed within 0.13 meV per atom in nine of ten, but about one magnetic run in fifty ended in another state."}}, "run_times": {"relaxation_and_ground_state": ["The learned potential PET-MAD, first guess at the structure, which DFT may not use (10 atoms): 13 s on 4 vCPUs (AMD EPYC).", "r²SCAN+rVV10 single point, 2 runs (10 atoms): 21 s (30 k-points, spin-polarised) and 30 s (100 k-points, light settings) on 4 vCPUs (Intel Xeon).", "r²SCAN+rVV10 single point, 3 runs (10 atoms): from 12 s (100 k-points, spin-polarised, light settings) to 21 s (294 k-points) on 16 vCPUs (Intel Xeon), summing to 51 s.", "r²SCAN+rVV10 relaxation (10 atoms, 120 k-points, 8 steps): 42 s on 16 vCPUs (Intel Xeon).", "r²SCAN+rVV10 single point with band energies (10 atoms, 144 k-points, bands at 190 k-points): 21 s on 16 vCPUs (Intel Xeon).", "r²SCAN+rVV10 single point with density of states (10 atoms, 72 k-points, 576-point k-mesh for the density of states): 18 s on 16 vCPUs (Intel Xeon).", "r²SCAN+rVV10+SOC single point with density of states (10 atoms, 72 k-points, 576-point k-mesh for the density of states): 1.9 min on 16 vCPUs (Intel Xeon).", "Together these used 70 vCPU-minutes."]}}